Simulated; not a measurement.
{"formula": "La3Ga2Al4", "space_group": "C2/m", "property": "orbital make-up of the electronic states", "method": {"name": "r²SCAN, with Löwdin's projections of the states", "program": "our DFT code", "known_error": "In our tests on 61 crystals, our DFT code and VASP agreed within 0.05 eV on a centre and 1 point on a share nine times in ten, but another choice of orbitals often changes a share by 10 to 60% of itself, and typically moves a centre by 0.1 eV, or by 0.3 for an early metal's d and 0.7 for a metal's p."}, "notes": ["Our DFT code projects the states on free atoms' orbitals, made orthogonal by Löwdin's method, and our own script averages over energy, so counts and shares are approximate.", "A shell's centre is the mean energy of the middle 80% of its filled states, over all its element's atoms, and its marks are the means around their 10% and 90% points. Its count includes its share of the bonds, so a formally empty shell has one too.", "Energies are from the Fermi level, and states are counted down to −12 eV, or −17 for La 5d, Ga 4s, Ga 4p and Al 3p. A shell may have gaps between its marks, so its centre is a mean and needn't be a level. Weight in a distant band can pull a mark far out, and the centre too.", "Densities of states are of both spins, and are converged to about 5%, except beside narrow peaks and in dips. Those at the Fermi level are averaged over about 0.1 eV, so beside a steep edge they take in its tail.", "The rest of the states lies in shells that aren't named, such as most elements' outer s, or in no orbital, as between the atoms. Most metals' empty p shells aren't projected on, so their neighbours' counts and shares take in part of that weight.", "The d shell of La is wide enough to take in part of the neighbours' states, so its weight in the filled states and at the Fermi level can be too high.", "The f shell of La is empty in the free atom, so its count is mixed in from other states, and its weight in the filled states and at the Fermi level depends much on the projection."], "values": {"filled_shells": {"La 5d": {"electrons_per_atom": 2.1, "centre_eV": -1.54, "lower_mark_eV": -5.7, "upper_mark_eV": -0.2}, "La 4f": {"electrons_per_atom": 0.1, "centre_eV": -1.36, "lower_mark_eV": -4.3, "upper_mark_eV": -0.2}, "Ga 4s": {"electrons_per_atom": 1.0, "centre_eV": -6.61, "lower_mark_eV": -7.8, "upper_mark_eV": -3.5}, "Ga 4p": {"electrons_per_atom": 2.4, "centre_eV": -2.02, "lower_mark_eV": -5.5, "upper_mark_eV": -0.5}, "Al 3p": {"electrons_per_atom": 2.2, "centre_eV": -2.07, "lower_mark_eV": -6.2, "upper_mark_eV": -0.5}}, "states_at_the_fermi_level_per_eV_per_atom": 0.5, "mean_states_per_eV_per_atom_in_ranges_from_the_fermi_level": {"−1.5 to 0 eV": 0.79, "−0.3 to 0 eV": 0.53, "0 to 0.3 eV": 0.49, "0 to 1.5 eV": 0.41}, "shares_at_the_fermi_level_percent": {"La 5d": 61, "Al 3p": 22, "Ga 4p": 9, "La 4f": 4, "the rest": 4}, "states_at_the_fermi_level_per_eV_per_atom_of_its_element": {"La 5d": 0.92, "La 4f": 0.056, "Ga 4s": 0.01, "Ga 4p": 0.2, "Al 3p": 0.25}}, "structure": {"cell": {"a": 11.783, "b": 4.39, "c": 8.843, "beta": 99.65}, "sites": [["La", "2a", 0, 0, 0], ["La", "4i", 0.3325, 0, 0.3349], ["Ga", "4i", 0.3887, 0, 0.7213], ["Al", "4i", 0.0538, 0, 0.385], ["Al", "4i", 0.2761, 0, 0.9398]], "relaxed_in": "r²SCAN", "starting_structure": "a calculated one from the Alexandria database"}, "ground_state": {"method": "r²SCAN", "program": "our DFT code", "energy_above_hull_meV_per_atom": 12, "magnetic_order": "none"}, "notes_on_the_results": {"notes": ["Within 1.5 eV of the Fermi level the density of states, per eV and atom and averaged over about 0.1 eV, is highest (1.23) at −0.60 eV. It stays above half of that from −1.23 to −0.23 eV. Within 1.5 eV of the Fermi level it is lowest (0.15) at +0.90 eV."]}, "run_times": {"this_property": ["Our DFT code, r²SCAN single point with density of states (9 atoms, 324 k-points, 2,048-point k-mesh for the density of states): 46 s on 16 vCPUs (AMD EPYC)."]}}